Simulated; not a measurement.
{"formula": "ZrCu2Cd", "space_group": "Fm-3m", "property": "optical response and colour of a metal", "method": {"name": "r²SCAN", "program": "dft", "known_error": "In our tests on 21 metals, its reflectance near 633 nm missed the measured one by 4 percentage points in the median, but by 19 to 28 in copper, TiN and AuAl₂, and in an earlier test by 38 in VN."}, "notes": ["The spectrum is that of independent particles, without local fields or spin–orbit coupling. The free electrons' damping isn't calculated, but taken as 0.1 eV. The transitions between bands are smeared by 0.1 eV, and their lifetimes, which would smooth peaks and dips, are left out.", "A reflectance is a flat surface's at normal incidence, and the colour is that of its mirror reflection in daylight. They and ε are means over polarisations. The film is free-standing and has that mean ε, and the sunlight is AM1.5G. The sphere is far smaller than the wavelength, and a value for a range is a mean over photon energy. The dip is the lowest clear local minimum from 390 to 750 nm, and its place is only rough.", "r²SCAN puts the filled d bands of Cu too high, so any transitions from them begin too low, in a true metal by some tenths of an eV.", "The lowest plasmon is taken as the first energy at which ε₁ rises through zero with an ε₂ under 2, or under 5 if that zero is sharp. The strongest peak of energy loss can lie far higher. Over 8 eV ε₁ often grazes zero, so the plasmon can be many eV wide, and another zero could have counted. Its energy hasn't been tested against measurement."], "structure": {"cell": {"a": 6.351}, "sites": [["Zr", "4a", 0, 0, 0], ["Cu", "8c", 0.25, 0.25, 0.25], ["Cd", "4b", 0.5, 0.5, 0.5]], "relaxed_in": "r²SCAN", "starting_structure": "a calculated one from the Materials Project"}, "values": {"unscreened_plasma_energy_of_free_electrons_eV": 4.33, "lowest_plasmon_eV": 12.7, "interband_onset_eV": null, "reflectance_percent": {"450 nm": 44, "550 nm": 38, "633 nm": 45, "650 nm": 49}, "permittivity_at_633_nm": {"ε1": -1.2, "ε2": 10}, "dip_in_reflectance": {"wavelength_nm": 570, "reflectance_percent": 37}, "interband_ε2": {"0.5 eV": 23, "0.75 eV": 34, "1 eV": 30, "1.25 eV": 24, "1.5 eV": 19, "2 eV": 9.6, "3 eV": 9.7, "5 eV": 15}, "plasmonic_quality_−ε1/ε2_at_633_nm": 0.12, "colour_CIELAB": {"L*": 69, "a*": 5, "b*": -5, "C*": 7}, "sunlight_absorbed_by_an_opaque_piece_percent": 48, "daylight_through_a_10_nm_film_percent": 39, "absorption_of_a_small_sphere_in_water_um2_per_um3": {"400 to 700 nm": 18, "700 to 1350 nm": 6.7}, "mean_interband_ε2_from_800_to_2500_nm": 27}, "ground_state": {"method": "r²SCAN", "program": "dft", "energy_above_hull_meV_per_atom": 2, "magnetic_order": "none"}, "notes_on_the_results": {"notes": ["The mean ε₁ first rises through zero at 2.01 eV, but with an ε₂ of 9.8 that is too damped to count as a plasmon. The lowest zero that is sharp, or has little loss, is the plasmon at 12.70 eV.", "Up to 8 eV, the mean ε₂ of the transitions between bands has local peaks of 34 at 0.8 eV, 13 at 2.7 eV and 18 at 4.7 eV. It is already over 1 at 0.3 eV, the lowest energy that is looked at, so no onset is given. A clear window, in which it stays under 1 just above the plasmon, is looked for only where the plasmon lies under 5 eV.", "Between 0.5 and 5 eV, a small sphere of it in water absorbs with its most prominent peak at 3.04 eV, where its cross-section for each volume is 27 μm² per μm³ and ε is 1.6 + 9.3i. By 5 eV that cross-section has risen further, to 35. The sphere's plasmon needs ε₁ near −3.5 and a small ε₂."]}, "run_times": {"this_property": ["r²SCAN single point with independent-particle optics (4 atoms, 1,024 k-points, 25 empty bands): 79 s on 4 vCPUs (AMD EPYC)."]}}